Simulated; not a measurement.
{"formula": "CuIn4SbS8", "space_group": "R3m", "property": "Seebeck coefficient against doping and temperature", "of": {"carriers": "holes"}, "method": {"name": "Boltzmann equation at a constant relaxation time, on r²SCAN's bands with spin–orbit coupling", "program": "The DFT code and BoltzTraP2 26.3.1", "known_error": "In our tests on six undoped semimetals at 300 K, it had the wrong sign in four, and missed the measured coefficients by 9 to 177 μV/K. In later tests with the DFT code on ScAs and WSi₂, whose bands overlap by over 1 eV, it had the right signs, and missed their small coefficients by up to 7 μV/K. In our tests on 18 doped crystals with gaps under 1 eV in r²SCAN, it missed 76 measured coefficients by 24 μV/K in the median, and nine in ten by under 100."}, "notes": ["BoltzTraP2 interpolated the bands from 244 k-points that symmetry leaves distinct, and misses further points near the edges by about 1 meV.", "The undoped values hang on the gap, and the coefficient above all on the assumption that electrons and holes have the same relaxation time.", "Each mass is that of one parabolic band with as many holes and the same conductivity or Seebeck coefficient. Those are of the holes alone, and count the undoped crystal's own among them.", "The values without an axis are for grains of all orientations side by side.", "While one sign of carrier conducts, the coefficient depends on how the relaxation time changes with energy, and not on its length. The second set of values has scattering in proportion to the density of states, which in doped crystals missed measurements by more, nearly always falling short, and sometimes had the wrong sign.", "The highest power factor is sought among the dopings of 10¹⁷ to 10²¹ per cm³ that give the coefficient the carriers' own sign, and leave the Fermi level within 0.5 eV of the gap.", "Doping only moves the Fermi level in the static crystal's bands, which is crude at 10²¹ per cm³. Phonon drag and polarons are left out, and whether the crystal can be so doped or so heated isn't calculated.", "The remaining notes are on the crystal's structure and ground state.", "r²SCAN puts Cu's and Ag's filled d levels too high, so such a compound's gap is typically 0.6 to 1.1 eV too narrow, and can close."], "caution": "Some of these results are doubtful; see the notes after them.", "structure": {"cell": {"a": 7.677, "c": 18.635}, "sites": [["Cu", "3a", 0, 0, 0], ["In", "3a", 0, 0, 0.2478], ["In", "9b", 0.1744, 0.8256, 0.4564], ["Sb", "3a", 0, 0, 0.6308], ["S", "3a", 0, 0, 0.3829], ["S", "3a", 0, 0, 0.8722], ["S", "9b", 0.1666, 0.8334, 0.7108], ["S", "9b", 0.1738, 0.8262, 0.201]], "relaxed_in": "r²SCAN", "starting_structure": "a calculated one from the Alexandria database"}, "values": {"net_doping_per_cm3": [1e+18, 1e+19, 1e+20, 1e+21], "seebeck_coefficient_microvolt_per_K": {"300 K": [-25, 38, 228, 71], "600 K": [-38, -24, 113, 103], "900 K": [-48, -42, 29, 108]}, "seebeck_coefficient_with_scattering_by_density_of_states_microvolt_per_K": {"300 K": [-109, -125, -150, 72], "600 K": [-92, -97, -130, 10], "900 K": [-82, -85, -108, -82]}, "seebeck_coefficient_by_axis_microvolt_per_K": {"a": {"300 K": [-22, 42, 229, 72], "600 K": [-35, -20, 118, 104], "900 K": [-45, -38, 35, 110]}, "c": {"300 K": [-30, 32, 225, 69], "600 K": [-44, -30, 104, 100], "900 K": [-55, -49, 18, 104]}}, "conductivity_over_relaxation_time_1e18_per_ohm_m_s": {"300 K": [1.3, 1.2, 2.6, 22], "600 K": [4.0, 3.8, 4.0, 20], "900 K": [7.0, 6.8, 6.3, 18]}, "conductivity_over_relaxation_time_by_axis_1e18_per_ohm_m_s": {"a": {"300 K": [1.2, 1.1, 2.6, 21], "600 K": [3.8, 3.6, 3.9, 20], "900 K": [6.6, 6.5, 6.0, 18]}, "c": {"300 K": [1.4, 1.3, 2.8, 23], "600 K": [4.4, 4.2, 4.3, 20], "900 K": [7.7, 7.5, 6.8, 18]}}, "undoped_seebeck_coefficient_microvolt_per_K": {"300 K": -32, "600 K": -40, "900 K": -49}, "undoped_seebeck_coefficient_with_scattering_by_density_of_states_microvolt_per_K": {"300 K": -107, "600 K": -91, "900 K": -82}, "undoped_seebeck_coefficient_by_axis_microvolt_per_K": {"a": {"300 K": -30, "600 K": -37, "900 K": -45}, "c": {"300 K": -37, "600 K": -46, "900 K": -56}}, "undoped_conductivity_over_relaxation_time_1e18_per_ohm_m_s": {"300 K": 1.3, "600 K": 4.0, "900 K": 7.0}, "undoped_conductivity_over_relaxation_time_by_axis_1e18_per_ohm_m_s": {"a": {"300 K": 1.3, "600 K": 3.8, "900 K": 6.6}, "c": {"300 K": 1.4, "600 K": 4.4, "900 K": 7.8}}, "undoped_carriers_of_each_sign_per_cm3": {"300 K": 9.5e+18, "600 K": 3e+19, "900 K": 5.6e+19}, "fermi_level_below_the_valence_band_top_eV": {"300 K": [-0.09, -0.07, -0.02, 0.08], "600 K": [-0.15, -0.14, -0.08, 0.07], "900 K": [-0.21, -0.21, -0.14, 0.05]}, "conductivity_mass_in_electron_masses": {"300 K": [1.2, 1.2, 1.2, 1.3], "600 K": [1.3, 1.3, 1.3, 1.4], "900 K": [1.5, 1.5, 1.5, 1.6]}, "seebeck_mass_in_electron_masses": {"300 K": [3.9, 3.9, 3.8, 2.5], "600 K": [2.7, 2.7, 2.6, 1.9], "900 K": [2.0, 2.0, 2.0, 1.5]}, "highest_power_factor_over_relaxation_time_1e10_W_per_m_K2_s": {"300 K": 21, "600 K": 26, "900 K": 22}, "doping_at_that_power_factor_per_cm3": {"300 K": 3e+20, "600 K": 6e+20, "900 K": 8e+20}, "seebeck_coefficient_at_that_power_factor_microvolt_per_K": {"300 K": 164, "600 K": 146, "900 K": 123}, "gap_of_these_bands_eV": 0.03}, "ground_state": {"method": "r²SCAN", "program": "dft", "energy_above_hull_meV_per_atom": 39, "magnetic_order": "none"}, "notes_on_the_results": {"notes": ["The undoped crystal's own electrons and holes change the coefficient by 10 μV/K or more up to 10²⁰ per cm³ at 300 K, up to 10²⁰ at 600 K and up to 10²¹ at 900 K, and the second set's often at heavier doping and lower temperature too. Those values, of which some even have their sign reversed, hang on the gap, and on giving electrons and holes the same relaxation time. r²SCAN usually makes a gap too narrow. HSE06 gives these bands a gap of 0.36 eV.", "The bands have a gap of 0.03 eV, against a gap or overlap of under 0.05 eV without spin–orbit coupling. A narrow gap or an overlap can change much with the method, and these results with it.", "Within 0.3 eV of their top, the valence bands have maxima at a point near k = (0.23, 0.25, 1.48) (one valley, in one spin–orbit branch) and at the zone-boundary point k = (0, 0.5, 1) (one valley, in one spin–orbit branch, 0.01 eV lower). Here k is in the reciprocal axes of the conventional cell. Valleys with a barrier of under 15 meV between them count as one. Where the coupling parts the spins, a valley that is named for a point may lie beside it.", "If the real crystal has a gap, even HSE06 may leave it too narrow or closed, since the structure was relaxed without one, which can move the bonds that set it."]}, "run_times": {"this_property": ["r²SCAN+SOC single point with band energies, 3 runs (14 atoms, 6×6×6 k-mesh): from 19 s (bands at 19 k-points) to 92 s (bands at 151 k-points) on 16 vCPUs, summing to 2.6 min.", "BoltzTraP2, band interpolation and Boltzmann transport (14 atoms, 18 bands, 244 irreducible k-points): 4 s on 4 vCPUs (AMD EPYC).", "BoltzTraP2, band interpolation and search for valleys (14 atoms, 18 bands, 244 irreducible k-points): 3 s on 4 vCPUs (AMD EPYC).", "Together these used 42 vCPU-minutes."]}}